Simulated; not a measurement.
{"formula": "Mg3Ni2Ir3B", "space_group": "P-62m", "property": "Mössbauer parameters", "of": {"nucleus": "193Ir"}, "method": {"name": "r²SCAN", "program": "dft", "known_error": "These runs use the DFT code's usual PAW data, as the ground state did."}, "notes": ["The hyperfine field rests on the calculated magnetic order, leaves out its orbital and dipolar parts, which can be as large, and isn't given as a value. It has hardly been tested at this nucleus, and may be several times off.", "Spin–orbit coupling is left out, which can move the gradients at and beside Ir. In our tests it moved some heavy elements' by next to nothing, and Bi's in Bi₂Se₃ by over half.", "The gradients are those of the magnetic state, whose order, uneven filling of the orbitals or slight distortion can give a site a gradient or an asymmetry that the structure's symmetry forbids.", "Where the asymmetry is near 1, the signs and Vzz's axis say little.", "The remaining notes are on the crystal's structure and ground state.", "r²SCAN can give a metal moments that are too large, or that the real one lacks, and can choose the wrong order."], "caution": "The crystal's structure or ground state is in some doubt; see the notes after the results.", "structure": {"cell": {"a": 6.761, "c": 2.958}, "sites": [["Mg", "3f", 0.3927, 0, 0], ["Ni", "2d", "1/3", "2/3", 0.5], ["Ir", "3g", 0.7543, 0, 0.5], ["B", "1a", 0, 0, 0]], "relaxed_in": "r²SCAN", "starting_structure": "a calculated one from the Alexandria database"}, "values": {"sites": {"Ir": {"isomer_shift_mm_per_s": -0.03, "quadrupole_splitting_mm_per_s": 1.32, "Vzz_1e21_V_per_m2": 7.6, "asymmetry": 0.9, "Vzz_axis": "at right angles to c", "contact_hyperfine_field_T": null}}}, "ground_state": {"method": "r²SCAN", "program": "dft", "energy_above_hull_meV_per_atom": 110, "magnetic_order": "ferromagnetic", "kind_of_order_is_decided_in_this_method": false}, "notes_on_the_results": {"notes": ["The parameters are for atoms at rest. Velocities are for the γ ray of 73 keV. The splitting has the sign of eQVzz, for the ground level's tabulated quadrupole moment Q of +751 mb (Stone, IAEA, INDC(NDS)-0833, 2021).", "At Ir the calculation gives a contact hyperfine field of −0.8 T, counted as positive along the crystal's net spin moment.", "By Löwdin's projections in the DFT code, Ir's d orbitals hold 8.27 electrons, and dxy + dx²−y² − (dxz + dyz)/2 − dz² is −0.23, with z along the axis of Vzz. These counts move charge from anions to cations, so they compare only between sites with like neighbours, and to about 0.03 electron. A positive imbalance makes Vzz more positive, but uneven p orbitals, which aren't counted, often outweigh it.", "The isomer shift is against Ir metal, from the density at the nucleus by a straight line that is fitted to the measured shifts of 7 sites. So few sites make the known error itself unsure, and five of them are complex ions, which we calculated in salts of our own choice.", "The remaining notes are on the crystal's structure and ground state.", "The magnetic order is undecided, since the lowest states are too close to rank with confidence."]}, "run_times": {"this_property": ["r²SCAN single point with electric field gradients (9 atoms, 4,032 k-points, spin-polarised): 6.5 min on 4 vCPUs (Intel Xeon).", "r²SCAN single point with electric field gradients on a coarser k-mesh as a check, 3 runs (9 atoms, 2,100 k-points, spin-polarised): 2.7 to 4.8 min each on 4 vCPUs (Intel Xeon), summing to 12 min.", "r²SCAN search for the lowest filling of the orbitals with electric field gradients on a coarser k-mesh as a check (9 atoms, 2,100 k-points, spin-polarised): 2.7 min on 4 vCPUs (Intel Xeon).", "r²SCAN single point (9 atoms, 1,088 k-points, spin-polarised): 4.3 min on 4 vCPUs (Intel Xeon).", "Together these used 1.7 vCPU-hours."]}}